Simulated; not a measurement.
{"formula": "LaMoO5", "space_group": "P2_1/c", "property": "large polarons", "method": {"name": "r²SCAN, by Fröhlich's model and Feynman's solution of it, from the band masses, the Born charges and the vibrations at Γ", "program": "dft", "known_error": "In our tests on six simple semiconductors and halides, the electrons' coupling lay within 20% of the value that follows from measurements in five (listed by Devreese, arXiv:cond-mat/0004497) and was half of it in CuCl (whose measured phonon we took from memory), and holes, edges of d or f bands and compounds of Pb, Bi or Po weren't tested."}, "notes": ["The remaining notes are on the crystal's structure and ground state.", "The gap in r²SCAN is typically 20 to 30% too narrow, by our tests."], "caution": "Some of these results are doubtful; see the notes after them.", "structure": {"cell": {"a": 5.417, "b": 13.11, "c": 7.163, "beta": 115.57}, "sites": [["La", "4e", 0.1591, 0.0686, 0.2844], ["Mo", "4e", 0.4157, 0.1329, 0.8544], ["O", "4e", 0.0466, 0.5516, 0.9859], ["O", "4e", 0.2142, 0.0564, 0.9497], ["O", "4e", 0.2844, 0.6601, 0.4278], ["O", "4e", 0.2613, 0.2495, 0.2577], ["O", "4e", 0.4842, 0.5749, 0.8299]], "relaxed_in": "r²SCAN", "starting_structure": "a calculated one from the Alexandria database"}, "values": {"electron_frohlich_coupling": null, "electron_polaron_binding_meV": null, "electron_polaron_mass_m_e": null, "hole_frohlich_coupling": null, "hole_polaron_binding_meV": null, "hole_polaron_mass_m_e": null, "mean_longitudinal_polar_phonon_meV": null}, "ground_state": {"method": "r²SCAN", "program": "dft", "energy_above_hull_meV_per_atom": 59, "magnetic_order": "none"}, "notes_on_the_results": {"notes": ["A vibration at Γ is imaginary, at 48i cm⁻¹, so the crystal would distort. That vibration's kinetic energy is 83% O and 14% Mo. The model can't be solved with that vibration. ε∞, which doesn't depend on the vibrations, is 3.54."]}, "run_times": {"this_property": ["r²SCAN DFPT Γ-point phonons, permittivity and Born charges with their ground state (28 atoms, 40 k-points, further k-points of its own for the field's response): 2.0 min on 16 vCPUs (AMD EPYC).", "r²SCAN single point with band energies, 2 runs (28 atoms, 24 k-points, bands at 105 k-points): 38 to 40 s each on 16 vCPUs (AMD EPYC).", "Together these used 53 vCPU-minutes."]}}